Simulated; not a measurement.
{"property": "adsorption energy", "adsorbate": "GeCl4", "adsorbate_name": "germanium tetrachloride", "adsorbate_formula": "Cl4Ge", "surface": "bare monoclinic HfO₂(-111)", "series": ["Adsorption of the compounds MCl4 on bare monoclinic HfO₂(-111), changing the central atom M", "Adsorption of GeCl4 on bare oxides, changing the oxide", "Adsorption of GeCl4 on monoclinic HfO₂(-111), changing how the surface is ended"], "definition": "The energy of the slab with one adsorbate, less those of the relaxed clean slab and the free adsorbate, so that a negative one means binding. It has no zero-point, thermal or spin–orbit term.", "method": "Plane-wave PAW DFT, with a dipole correction and Gaussian smearing of 0.01 eV, extrapolated to none. r²SCAN+rVV10 relaxed the slabs at a cutoff of 570 eV with the Γ point. rev-vdW-DF2, RPBE-D3, HSE06-D3 and ωB97M-V are self-consistent single points on those structures, at 510 eV (570 for ωB97M-V). D3 is the dftd3 library's, with zero damping for RPBE and Becke–Johnson damping for HSE06. The free adsorbate is in a box, at Γ. The DFT code's cutoffs are the middle of a smooth edge, and its single points have its search for lower electronic states. The slab's runs have no spin, and that with the adsorbate was tested for a magnetic state.", "slab": "The slab was cut from the bulk crystal, with 3 trilayers, of which the lowest is held. Its back is bare and relaxed. Its cell has 72 O and 36 Hf, and one adsorbate on one side, which is 0.76 per nm².", "search": "The learned potential PET-MAD with D3 and another learned potential proposed poses from 208 starts and 48 further moves. DFT took a few steps in 12 trials, and went on to relax 3. The search was for the whole molecule, and didn't look for its reactions, whose products may lie much lower. Starts were put in contact, so a barrier may lie between the gas and a structure here.", "known_errors": "Against 25 measured energies of small molecules on bare MgO, TiO₂ and ZnO, r²SCAN+rVV10 passed our check. It missed them by 0.12 eV on average (20% of their mean), always binding too strongly, and changes between like cases by 0.08 eV (23%). The other methods' errors in the energies were 9% in rev-vdW-DF2, 17% in RPBE-D3, 24% in HSE06-D3 and 19% in ωB97M-V. None of those adsorbates had Cl or Ge, so this case counts as unchecked. In 76 adsorptions of molecules on silicon and, less often, its oxide and nitride, mostly weak ones, the mean differences from our values corrected to CCSD(T) were 8% (0.05 eV) for r²SCAN+rVV10, 10% for rev-vdW-DF2, 12% for ωB97M-V, 15% for RPBE-D3 and 17% for HSE06-D3. In 70 random cases, two searches that were at least as thorough as this one differed by over 0.05 eV in five (by up to 1.2 eV, or about 50%), and in a sixth only one of them found a minimum with the molecule whole. So a lower structure is missed in a few per cent or more. In 25 cases, 1.3 to 2 times the area moved the energy by 0.02 eV on average (1%), and 0.19 at most. In 27 cases on nine crystalline faces, a slab half as thick again moved it by 0.01 eV on average (1%) and 0.08 at most, but on rutile TiO₂(110) the thickness moved it by up to 0.3 eV (12%).", "adsorption_energy_eV": {"r²SCAN+rVV10": -1.83, "rev-vdW-DF2": -1.44, "RPBE-D3": -1.15, "HSE06-D3": -2.02, "ωB97M-V": -1.91}, "agreement": "The 5 functionals agree on the sign. They span 0.87 eV, or 48% of r²SCAN+rVV10's value.", "lower_product_from_another_start": {"about": "So in r²SCAN+rVV10 the whole adsorbate is at best metastable. The barrier to this wasn't calculated and may be high, and other products may lie lower.", "binding": "It is split into Cl3Ge (bonded to the surface's Hf and O) and Cl (bonded to the surface's Hf). Within the adsorbate 1 Ge–Cl bond opened.", "energy_from_the_same_zero_eV": {"r²SCAN+rVV10": -2.54, "rev-vdW-DF2": -2.07, "RPBE-D3": -1.74, "HSE06-D3": -2.68, "ωB97M-V": -2.7}}, "log10_of_the_desorption_rate_per_s": {"about": "Only an estimate, which takes the binding energy for the barrier. Its prefactor of 1e16 per second is assumed, and could be off by two or three powers of ten. Each 0.1 eV of error in the energy is about another, and r²SCAN+rVV10 mostly binds too strongly, so the true rate is probably higher, and may lie outside the range. A reaction may come first.", "150 °C": {"r²SCAN+rVV10": -6, "range_over_the_functionals": [-8, 2]}, "300 °C": {"r²SCAN+rVV10": 0, "range_over_the_functionals": [-2, 6]}}, "in_r²SCAN+rVV10": {"geometry": {"about": "A bond here is a distance within 0.4 Å of the sum of two covalent radii, or 0.3 Å with H.", "binding": "3 of its Cl are each bonded to 1 Hf of the surface; its Ge is bonded to 1 O of the surface.", "bonds_to_the_surface": {"adsorbate Cl (which had bonds to 1 Ge) to surface Hf (which had bonds to 6 O)": {"ang": [2.59, 2.88, 2.95], "bond_index_ICOBI": [0.5, 0.26, 0.23]}, "adsorbate Ge (which had bonds to 4 Cl) to surface O (which had bonds to 2 Hf)": {"ang": [1.74], "bond_index_ICOBI": [0.83]}}, "height_of_its_lowest_Cl_over_the_outermost_O_ang": 1.46, "its_most_changed_bonds_free_and_adsorbed_ang": {"Ge–Cl": [[2.115, 2.491], [2.115, 2.32], [2.115, 2.224], [2.114, 2.128]]}, "largest_move_in_the_slab_but_for_H_ang": {"O": 0.38}, "shortest_distance_to_its_periodic_images_ang": 7.11}, "parts_of_the_energy_eV": {"straining_the_slab": 1.91, "straining_the_adsorbate": 3.0, "joining_the_two_in_those_shapes": -6.74}, "rVV10's_term_within_the_whole_eV": -0.57, "bader_charges_e": {"net_on_the_adsorbate's_atoms": -0.16, "at_its_closest_bonds_before_and_after": {"adsorbate Ge (which had bonds to 4 Cl)": [1.98, 2.09], "surface O (which had bonds to 2 Hf)": [-1.25, -1.3], "adsorbate Cl (which had bonds to 1 Ge)": [-0.49, -0.63], "surface Hf (which had bonds to 6 O)": [2.69, 2.72]}}, "dipole_of_the_free_adsorbate_debye": 0.0, "shift_of_the_vacuum_level_on_adsorption_eV": 0.47, "vibrations": {"about": "Harmonic and unscaled. The slab is fixed but for atoms bonded to the adsorbate (unless 6.5 or more times as heavy as their partner), so some modes are partly the slab's. The zero-point change is with all of it fixed. The adsorbed list has only modes with over 12% of their kinetic energy on the adsorbate, so it may lack the Ge–O stretching against the surface, in which mostly the slab's lighter atom moves. Modes against the surface are rough, and those under 100 cm⁻¹ aren't listed.", "free_per_cm": [450, 448, 448, 387, 168, 168, 168, 123, 123], "adsorbed_per_cm": [441, 416, 348, 296, 272, 252, 233, 215, 208, 196, 183, 172, 171, 163, 157, 154, 147, 138, 126, 109], "change_of_zero_point_energy_on_adsorption_eV": 0.03}, "other_relaxed_structures": [{"binding": "2 of its Cl are each bonded to 1 Hf of the surface; its Ge is bonded to 1 O of the surface.", "closest_bonds": ["adsorbate Cl (which had bonds to 1 Ge) to surface Hf (which had bonds to 6 O), 2.68 Å", "adsorbate Ge (which had bonds to 4 Cl) to surface O (which had bonds to 2 Hf), 1.81 Å"], "energy_from_the_same_zero_eV": -1.73}], "structure": {"about": "In Å, from the slab's nearest atom, with z along the outward normal.", "cell_ang": [[11.87, 0.0, 0.0], [-4.945, 11.033, 0.0], [0.0, 0.0, 30.0]], "adsorbate": ["Ge 0.46 0.74 1.51", "Cl 0.70 2.95 1.39", "Cl 2.78 0.58 1.53", "Cl -2.00 1.09 1.63", "Cl 0.33 -0.21 3.41"], "nearest_atoms_of_the_slab": ["O 0.00 0.00 0.00", "Hf -1.99 0.84 -0.95", "O 2.60 -1.14 -0.70", "Hf 3.77 0.54 -1.17", "Hf 1.30 3.00 -1.49", "O -3.06 2.72 -0.61", "O -0.68 2.39 -1.24", "O 3.25 2.63 -0.76", "O 0.17 4.76 -1.23", "O -3.07 -1.11 -0.64", "Hf 0.81 -1.01 -1.68", "O 1.74 0.99 -2.01", "O 5.03 -1.21 -0.95"]}}, "orbital_levels_from_the_vacuum_eV": {"about": "A thin slab's edges differ from a thick crystal's, and may be those of either face. An empty level within 1.2 eV of the vacuum is left out.", "r²SCAN+rVV10": {"clean_slab_over_the_whole_zone": {"highest_filled": -6.84, "lowest_empty": -2.36}, "free_adsorbate": {"highest_filled": -8.57, "lowest_empty": -3.28}, "clean_slab_on_the_mesh": {"highest_filled": -6.86, "lowest_empty": -2.3}, "with_the_adsorbate_on_the_mesh": {"highest_filled": -7.33, "lowest_empty": -3.91, "shares_of_those_on_the_adsorbate": [0.0, 0.83]}}, "HSE06": {"clean_slab_over_the_whole_zone": {"highest_filled": -7.52, "lowest_empty": -1.91}, "free_adsorbate": {"highest_filled": -9.27, "lowest_empty": -2.94}, "with_the_adsorbate_on_the_mesh": {"highest_filled": -8.03, "lowest_empty": -3.53, "shares_of_those_on_the_adsorbate": [0.0, 0.83]}}}, "runs_below": "They are those on the slab with its adsorbate, and any that ran out of memory. The references' had like inputs, and are left out with their warnings. The first steps were stopped after six on purpose, which the DFT code can call a failure.", "run_times": ["relaxations with a learned potential, and not DFT (113 atoms): 35 s on one shared H100.", "search for poses with the learned potential PET-MAD-S 1.6.0 and D3 (113 atoms): 1,177 s on 16 vCPUs (Intel Xeon).", "r²SCAN+rVV10 first steps from several poses in the DFT code, 4 runs (113 atoms): 371 to 1,179 s each on 8 vCPUs (AMD EPYC, Intel Xeon).", "r²SCAN+rVV10 relaxation, 2 runs (113 atoms): 74 to 234 s each on 8 vCPUs (Intel Xeon).", "r²SCAN+rVV10 forces at displaced structures, for vibrations, in the DFT code (113 atoms): 3,152 s on 8 vCPUs (Intel Xeon).", "r²SCAN+rVV10 single point, 3 runs (113 atoms): 342 to 413 s each on 8 vCPUs (AMD EPYC, Intel Xeon).", "rev-vdW-DF2 and RPBE single points, 2 runs (113 atoms): 54 to 99 s each on 8 vCPUs (AMD EPYC, Intel Xeon).", "HSE06 single point, 2 runs (113 atoms): 1,332 to 1,499 s each on 8 vCPUs (Intel Xeon).", "run in the DFT code that needed more memory, 2 runs: 1,086 to 1,858 s each on 8 vCPUs (AMD EPYC, Intel Xeon).", "ωB97M-V single point, 2 runs (113 atoms): 1,563 to 1,995 s each on 16 vCPUs (AMD EPYC)."]}